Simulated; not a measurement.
{"property": "XPS core-level shifts at a defect", "host": "4H-SiC", "formula": "SiC", "space_group": "P6_3mc", "defect": "an interstitial F next to an interstitial O", "symbol": "F_i–O_i(-1)", "charge": -1, "series": ["Core-level shifts of O in 4H-SiC", "Core-level shifts of F in 4H-SiC", "Core-level shifts of the host's atoms around an interstitial guest next to an interstitial O in 4H-SiC"], "method": "Every value is calculated by DFT, and not measured, in the plane-wave PAW program VASP 6.6.1. The cell has 160 sites, on a lattice from r²SCAN in our DFT code, with one mean-value k-point, a cutoff of 410 eV and the PAW files C, F, O and Si_GW. The start is the lowest state of this charge in an earlier search of many sites, shapes and spins, in r²SCAN and HSE06. Its relaxation is in the meta-GGA r²SCAN, as a closed shell. That state's bonds, charges and core levels are used to choose at most three atoms, within 5.5 Å of the defect. On that structure, r²SCAN, the screened hybrid HSE06 and the GGA PBEsol give each one's binding energy as the difference of two total energies (ΔSCF), without and with a whole core hole. Its electron leaves the cell, the valence electrons relax, and the atoms and the other core electrons are held. The hole has no spin, and there is no spin–orbit coupling. Such an energy holds a constant of the PAW file, so only its shift is given, from a reference in the same supercell. Our own code aligns each cell with the perfect one by its far atoms' core levels, and takes out the potential of a charged defect's images, as Kumagai and Oba's point charges (Phys. Rev. B 89, 195205) in the crystal's calculated static permittivity. Bader charges are from critic2, with the smooth valence density summed in the whole density's basins, so they can differ from all-electron ones. The warm-ups start from neutral atoms' density, which in a charged cell draws a harmless warning from VASP's mixer (BRMIX).", "definitions": "A positive shift is to a higher binding energy. It's that between two peaks of one sample, with one Fermi level, in the limit of few defects. A defect that moves the Fermi level also moves all the peaks together, which isn't counted. A charged defect's own potential is counted, with no screening by free carriers or by a nearby defect of the other sign. The initial-state part is from the Kohn–Sham core level in the ground state, and the screening part is the rest, which is negative where the electrons screen the hole better than at the reference. The final state is the one that an SCF with a closed shell reached, and there are no satellites, widths or intensities. Few atoms lie beside a dilute defect, so a shift doesn't show that its peak could be seen. A small v is a vacancy.", "lab_check": "This method missed its lab check, whose mark was a mean miss of 25%. On 36 shifts of a host's atom with one or two known bonds changed, r²SCAN's mean miss was 0.63 eV, or 56% of the measured shifts' mean size (59% in HSE06 and 52% in PBEsol). Of the 34 that were measured at 0.3 eV or more, it gave 33 the right sign and 1 almost no shift, but it gave the smaller shift of Si–H in silicon the wrong sign. All are lines of O, C, Si, Ge or As, so no metal's line was checked, and none was measured at a lone defect in a bulk crystal. They are of the same bond at a surface, at an interface or in a film, where its strain, screening and charge differ. Our shift was too large in 13 of the 14 where our defect was charged (mostly O–H), and too small in 15 of the 22 where it was neutral. On 6 shifts between two forms of a guest, mostly in heavily doped or implanted samples, r²SCAN's mean miss was 2.55 eV (89%), with every sign right. Most of that miss is from two shifts in SiO₂ between forms of opposite charge, which it made about 2.5 times too large.", "known_error": "In our tests in r²SCAN, a cell about twice as large moved 35 shifts at 16 charged defects by a mean 0.02 eV (1.5% of their mean size) and at most 0.08, and 12 shifts at 6 neutral ones by a mean 0.04 eV (6%) and at most 0.15, at a deep defect in silicon. A cutoff of 600 eV with harder PAW files for the light elements moved 20 shifts by a mean 0.01 eV (0.7%). Like atoms' core levels in the perfect cells differ by up to 0.04 eV, and mostly by under 0.01, so a shift of under 0.1 eV means little. Searching 61 defects again, with three times the random moves, found a lower state at 7 of their 183 stable charges (4%).", "notes": ["In our tests on a few gas molecules, the frozen core of this PAW file for Si made Si 2p shifts about 10% larger than all-electron ΔSCF's in PySCF with bonds to F or Cl, and about 20% with bonds to O."], "lines": [{"line": "O 1s", "atom": "O1", "which": "the defect's own O", "neighbours_in_r²SCAN": "1 C at 1.43 Å and 2 Si at 1.63 to 1.91 Å", "Bader_charge_in_r²SCAN_e": -1.44, "against": "the line of O_C(+2) in the same crystal", "shift_eV": {"r²SCAN": -2.69, "HSE06": -2.69, "PBEsol": -2.42}, "agreement_between_methods": "The three methods agree on the sign. They span 0.27 eV, or 10% of their mean size.", "parts_in_r²SCAN_eV": {"initial_state": -3.49, "screening": 0.8}, "alignment_and_images_included_in_r²SCAN_eV": -0.91, "reference_sites_in_r²SCAN": [{"neighbours": "4 Si at 2.00 to 2.02 Å", "Bader_charge_e": -1.66}]}, {"line": "F 1s", "atom": "F2", "which": "the defect's own F", "neighbours_in_r²SCAN": "3 Si at 1.86 to 1.99 Å, 1 O at 2.21 Å and 5 C at 2.29 to 2.33 Å", "Bader_charge_in_r²SCAN_e": -0.94, "against": "the line of F_C(+1) in the same crystal", "shift_eV": {"r²SCAN": -3.02, "HSE06": -3.06, "PBEsol": -2.81}, "agreement_between_methods": "The three methods agree on the sign. They span 0.25 eV, or 8% of their mean size.", "parts_in_r²SCAN_eV": {"initial_state": -3.06, "screening": 0.04}, "alignment_and_images_included_in_r²SCAN_eV": -0.58, "reference_sites_in_r²SCAN": [{"neighbours": "2 Si at 1.79 to 1.80 Å", "Bader_charge_e": -0.99}]}, {"line": "Si 2p", "atom": "Si4", "which": "the Si whose bonds the defect changes most, or one of several such, which is on or near a site of its own, 1.6 Å from the nearest part of the defect", "neighbours_in_r²SCAN": "1 O at 1.63 Å, 1 F at 1.86 Å and 3 C at 1.89 to 1.91 Å", "Bader_charge_in_r²SCAN_e": 2.88, "against": "the line of Si on the same kind of site in the perfect crystal", "shift_from_the_mean_line_of_all_its_sites_eV": {"r²SCAN": 0.0, "HSE06": -0.02, "PBEsol": -0.04}, "agreement_between_methods": "The three methods agree that it's within 0.1 eV of zero. They span 0.05 eV.", "parts_in_r²SCAN_eV": {"initial_state": -0.15, "screening": 0.14}, "alignment_and_images_included_in_r²SCAN_eV": -0.24, "reference_sites_in_r²SCAN": [{"share": 0.5, "neighbours": "4 C at 1.88 to 1.89 Å", "Bader_charge_e": 2.74, "shift_from_the_mean_eV": -0.02}, {"is_this_atom's": true, "share": 0.5, "neighbours": "4 C at 1.89 to 1.90 Å", "Bader_charge_e": 2.73, "shift_from_the_mean_eV": 0.02}]}], "structure_in_r²SCAN": {"shape": "One O lies 0.98 Å from a 4-fold site of C, with 1 C at 1.43 Å and 2 Si at 1.63 to 1.91 Å. One F lies between the sites, with 3 Si at 1.86 to 1.99 Å, 1 O at 2.21 Å and 5 C at 2.29 to 2.33 Å. Those two atoms are 2.21 Å apart. Of the host's other atoms, these have drawn apart: Si–C from 1.90 to 2.78 Å. The site of C that holds C and O is of kind 1 of 2, which has 4 Si at 1.88 to 1.90 Å in the perfect crystal.", "largest_force_eV_per_Å": 0.02, "triplet_above_the_closed_shell_at_this_structure_and_k_point_eV": 3.01, "nearest_and_most_shifted_atoms": {"columns": "atom, x, y and z (Å from the defect's middle), Bader charge (e), and initial-state shift (eV; C 1s, F 1s, O 1s and Si 2p) from its own site in the perfect crystal, or for one of the defect's own atoms from its reference", "rows": ["O1 -0.002 1.085 0.217 -1.44 -3.49", "F2 0.002 -1.085 -0.217 -0.94 -3.06", "C3 -0.001 0.437 1.497 -1.49 +0.24", "Si4 0.000 0.445 -1.280 +2.88 -0.15", "Si5 0.001 2.275 1.715 +2.81 -0.28", "Si6 1.517 -2.162 -0.917 +2.75 -0.15", "Si7 -1.515 -2.163 -0.915 +2.75 -0.15", "C8 0.000 2.303 -1.738 -2.71 -0.83", "C9 1.627 -0.405 -1.712 -2.72 -0.79", "C10 -1.627 -0.407 -1.711 -2.72 -0.80", "C11 1.600 -2.245 1.017 -2.68 -0.48", "C12 -1.598 -2.249 1.017 -2.68 -0.48", "C13 0.000 -3.121 -1.582 -2.71 -0.56", "Si14 1.587 -0.489 1.728 +2.73 -0.56", "Si15 -1.590 -0.491 1.726 +2.73 -0.55", "C16 -1.520 3.131 0.982 -2.71 -0.34", "C17 0.001 2.300 3.600 -2.75 -0.61", "Si18 -0.001 2.285 -3.554 +2.77 -0.55"]}, "references": {"F_C(+1)": "One F lies 0.86 Å from a 4-fold site of C, with 2 Si at 1.79 to 1.80 Å. The site of C that holds F is of kind 2 of 2, which has 4 Si at 1.89 Å in the perfect crystal.", "O_C(+2)": "One O lies on a 4-fold site of C, with 4 Si at 2.00 to 2.02 Å. The site of C that holds O is of kind 1 of 2, which has 4 Si at 1.88 to 1.90 Å in the perfect crystal."}, "primitive_cell_Å": ["3.0779 0.0000 0.0000", "-1.5390 2.6655 0.0000", "0.0000 0.0000 10.0772"], "supercell_matrix": [[0, 4, 0], [2, -1, -1], [-5, -2, 0]], "nearest_image_Å": 12.3}, "run_times": ["r²SCAN relaxation in VASP, with core levels and a triplet's single point, 3 runs (160 to 162 atoms): 517 to 726 s each on 16 vCPUs (AMD EPYC, Intel Xeon).", "r²SCAN relaxation of the perfect cell in VASP, with core levels and Bader charges (160 atoms): 369 s on 16 vCPUs (AMD EPYC).", "r²SCAN single point in VASP, and its Bader charges in critic2, 4 runs (160 to 162 atoms): 179 to 310 s each on 16 vCPUs (AMD EPYC).", "r²SCAN single points without a core hole and with each, in VASP, from a semilocal warm-up, 5 runs (160 to 162 atoms): 379 to 752 s each on 16 vCPUs (AMD EPYC).", "HSE06 single point without a core hole, in VASP, from a semilocal warm-up, 4 runs (160 to 162 atoms): 336 to 713 s each on 16 vCPUs (AMD EPYC, Intel Xeon).", "HSE06 single point with a core hole, in VASP, from a semilocal warm-up, 9 runs (160 to 162 atoms): 397 to 796 s each on 16 vCPUs (AMD EPYC, Intel Xeon).", "PBEsol single points without a core hole and with each, in VASP, from a semilocal warm-up, 5 runs (160 to 162 atoms): 113 to 407 s each on 16 vCPUs (AMD EPYC).", "PBEsol single point without a core hole, in VASP, from a semilocal warm-up (160 atoms): 72 s on 16 vCPUs (AMD EPYC)."]}